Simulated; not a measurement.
{"film": "amorphous In–Ga–Zn oxide (In:Ga:Zn = 3:1:1)", "defect": "two H in an oxygen vacancy", "method": "Plane-wave PAW DFT in VASP 6.6.1, with the potentials In_d, Ga_d_GW, Zn, O and H, at 450 eV, in a periodic amorphous cell of about 72 metal atoms, made self-consistent at the one k-point (¼, ¼, ¼). Each run begins with a rough one in PBEsol, which in a charged cell gives a BRMIX warning, as it starts from neutral atoms. Every run is a single point at a structure that r²SCAN relaxed in our DFT code, in a cell that a learned potential had quenched. A defect's structure is a minimum from a search about one site. It needn't be the lowest there, nor its charge the stable one. The cell has one defect for about 100 O, and a uniform background cancels any charge. Its O are matched to the perfect film's by the least movement, which also names any vacant site, and a distance from the defect is from the nearest of that site and its H. r²SCAN and LAK are meta-GGAs, and HSE06 is a screened hybrid. A shift is a core electron's binding energy, as XPS sees it, less its element's mean in the perfect cell. An initial-state shift has no hole, and is that of the depth of r²SCAN's 1s level, for the metals too. A shift with the hole comes from the cost in total energy of taking an electron from one atom's O 1s, In 3d, Ga 2p or Zn 2p shell and out of the cell, while the valence electrons relax, without spin, and the atoms and the other core electrons are held. That cost less the 1s level's depth is set against its mean over eight O, or two atoms of that metal, drawn at random from the perfect cell, and the difference is added to the initial-state shift. A defect's cell is aligned with the perfect one on the levels of the half of the atoms that lie furthest from the defect. The atoms described are any hydroxyl's O, the nearest metal to any H on metal and, where electrons are trapped, the nearby metal or pair of metals whose spheres gain most s electrons in r²SCAN. Beside an H, those must also match the metals that hold the electrons in our DFT code. If that leaves no O or no metal, the most changed one is added, which is that within 4 Å whose 1s level the defect moves most, up or down. In, Ga and Zn count as bonded to O within 2.65, 2.35 and 2.5 Å, and to H within 2.45, 2.2 and 2.25, and H to O within 1.3.", "film's_making": "The film is modelled by 8 cubic, periodic and stoichiometric cells of 168 atoms, with no surface and no hydrogen of their own. A learned potential cooled each from a melt, at 10 K/ps from 1,900 to 700 K, at no pressure. r²SCAN relaxed the cells to zero pressure, though a cube keeps a shear stress of about 1 GPa, and aged them: it put a vacancy (neutral, and +2) or a proton at each O, or a hydride beside each metal atom, relaxed, undid that and relaxed again, and kept any form that was over 0.04 eV lower with no O–O or metal–metal bond. A wider search can still find lower ones. A sputtered or ALD film isn't made so, and its structure may differ.", "known_errors": "An initial-state shift can have the wrong sign beside a defect: in our first 450 or so defects, r²SCAN's hole added 0.4 to 1.0 eV at a hydroxyl, and took 0.3 to 1.0 eV from a metal with trapped electrons, 0.2 ± 0.1 from a hydride's metal and 0.1 ± 0.2 from an O beside a vacancy. Beside a charged defect that was alone, with no free carriers, the shifts would be roughly 0.2 eV higher for each positive charge and lower for each negative one, which can be 100% of them, and that isn't added. The few drawn atoms leave the zero of the shifts with a hole unsure by about 0.04 eV, or 8% of a shift of 0.5 eV. In five defects' cells, a cutoff of 600 eV or four k-points moved r²SCAN's shifts by at most 0.01 eV, or 2% of their mean size. Between gases, such shifts were within about 5% of those of PySCF with all electrons, though each metal had only two or three gases. No larger cell was tried, and no second code has repeated a film.", "lab_check": "Against hydroxyls' measured O 1s shifts in eight crystalline hydroxides and oxyhydroxides, r²SCAN's were 14% (0.16 eV) off on average, mostly too small, which passes our bar of 25%. LAK's and HSE06's were 12% off. In amorphous InGaZnO₄, ZnGa₂O₄ and ZnAl₂O₄, seven separations of O 1s from a metal's line, less the same in that metal's own oxide, were 92% (0.23 eV) off in r²SCAN, which misses that bar, though the sources themselves scatter by 0.1 to 0.3 eV. The shifts of metal–metal bonds in GaSe and InSe had the right sign and were 33% too small, but are too few for a test. No shift at a vacancy or a hydride was checked.", "series": "XPS shifts: pairs of H in oxygen vacancies in amorphous In–Ga–Zn oxide (In:Ga:Zn = 3:1:1)", "cell": {"name": "cell 2, site 159", "atoms_with_no_defect": "In42 Ga14 Zn14 O98", "side_Å": 12.91, "film's_density_g/cm³": 6.27}, "charge": "0", "hydrogen_is": "two H on metals", "metals_about_the_vacant_site_in_the_perfect_film": "In2Zn2", "atoms_within_4_Å_of_the_defect_or_described_below,_by_their_numbers_in_this_cell,_xyz_in_Å": "the vacant site: -0.15 -0.52 0.26; H 167: 0.00 0.00 0.00; H 168: -1.46 -1.68 0.95; Zn 65: 1.66 0.17 0.28; Zn 60: -3.09 -1.31 0.35; In 30: -0.86 -1.19 2.57; In 21: -1.35 0.72 -1.17; Zn 62: -0.55 -2.62 -1.02; O 96: -1.98 -1.33 -1.40; O 162: -1.04 -4.08 0.07; O 166: -2.70 -2.06 3.28; O 141: 2.30 -1.65 0.66; O 148: -2.70 0.77 0.57; O 98: -3.76 -3.25 0.86; O 131: 1.65 2.17 0.68; Ga 53: -2.92 -3.68 2.48; O 153: 1.03 -0.33 2.92; O 81: -0.39 2.60 -1.39; O 118: -0.09 0.32 -2.96; O 90: 0.42 -3.08 2.82; O 87: 2.57 0.60 -1.45; O 79: -1.65 0.58 3.41; O 85: 0.93 -2.67 -2.17; In 5: -2.04 2.10 2.02; In 0: 1.97 -0.86 -2.85; In 11: 0.09 -4.93 1.74; O 117: -4.79 -0.65 -0.29; In 33: -3.24 -4.43 -0.85; In 38: 2.31 -2.05 2.69; O 125: -0.15 2.86 2.57; O 111: -1.95 -5.20 2.53; In 8: 0.23 3.91 0.54; In 15: 2.69 2.73 -1.13", "atoms": [{"line": "O 1s of atom 96", "is": "the most changed O within 4 Å", "neighbours_(and_how_many_O_each_metal_has)": "Ga at 1.86 Å (4 O), Zn at 1.96 Å (3 O), Zn at 2.08 Å (4 O), In at 2.16 Å (5 O)", "from_the_defect_Å": 2.44, "in_the_perfect_film": "Ga at 1.84 Å (4 O), Zn at 2.04 Å (4 O), Zn at 2.07 Å (5 O), In at 2.15 Å (6 O)", "moved_from_there_Å": 0.17, "initial-state_shift_in_r²SCAN_eV": 0.71, "of_which_the_change_from_the_perfect_film_eV": 0.36, "shift_with_the_hole_eV": {"r²SCAN": 0.85, "LAK": 0.82, "HSE06": 0.85}}, {"line": "Zn 2p of atom 65", "is": "the nearest metal to an H on metal", "neighbours": "O at 1.96, 2.01 and 2.04 Å; H at 1.69 Å; nearest metal In at 3.10 Å", "from_the_defect_Å": 1.69, "in_the_perfect_film": "O at 1.99, 2.00, 2.00 and 2.06 Å; nearest metal In at 3.12 Å", "moved_from_there_Å": 0.1, "initial-state_shift_in_r²SCAN_eV": 0.31, "of_which_the_change_from_the_perfect_film_eV": 0.46, "shift_with_the_hole_eV": {"r²SCAN": -0.01, "LAK": -0.02, "HSE06": -0.02}}, {"line": "Zn 2p of atom 60", "is": "the nearest metal to an H on metal", "neighbours": "O at 1.93, 2.08, 2.12 and 2.12 Å; H at 1.78 Å; nearest metal In at 3.08 Å", "from_the_defect_Å": 1.78, "in_the_perfect_film": "O at 1.92, 1.96, 2.07, 2.13 and 2.35 Å; nearest metal Ga at 2.97 Å", "moved_from_there_Å": 0.13, "initial-state_shift_in_r²SCAN_eV": 0.68, "of_which_the_change_from_the_perfect_film_eV": 0.54, "shift_with_the_hole_eV": {"r²SCAN": 0.5, "LAK": 0.53, "HSE06": 0.51}}], "other_atoms_within_4_Å": {"columns": "the atom (and its neighbours), its distance from the defect in Å, its initial-state shift in r²SCAN, and the change in that from the perfect film, in eV", "rows": ["In 30 (4 O and 1 H, was 5 O) 1.79 0.44 0.47", "In 21 (5 O and 1 H, was 6 O) 1.93 0.20 0.21", "Zn 62 (3 O, was 4 O) 2.37 0.69 0.77", "O 162 (In3Zn) 2.59 -0.17 0.15", "O 166 (InGa2, was InGaZn) 2.66 0.06 -0.18", "O 141 (In2Zn) 2.73 -0.44 0.10", "O 148 (In3Zn) 2.77 0.22 0.10", "O 98 (In2GaZn) 2.79 0.75 0.34", "O 131 (In3Zn) 2.81 -0.29 -0.03", "Ga 53 (4 O) 2.91 0.24 0.12", "O 153 (In2Ga) 2.91 0.09 0.12", "O 81 (In3Ga) 2.97 -0.08 0.06", "O 118 (In3Ga) 2.98 0.18 0.04", "O 90 (In4) 3.00 0.36 0.09", "O 87 (In3Zn) 3.02 -0.27 -0.07", "O 79 (In3) 3.34 -0.40 0.02", "O 85 (In3Zn) 3.42 0.20 0.29", "In 5 (5 O) 3.55 -0.07 -0.04", "In 0 (6 O) 3.57 0.17 -0.04", "In 11 (6 O) 3.69 0.09 0.11", "O 117 (InZn3) 3.70 -0.01 -0.02", "In 33 (6 O) 3.74 -0.26 0.16", "In 38 (5 O) 3.78 0.13 0.06", "O 125 (In3Ga) 3.85 0.30 0.02", "O 111 (In3Ga) 3.89 0.49 0.08", "In 8 (7 O) 3.96 0.25 0.01", "In 15 (6 O) 4.00 -0.11 -0.02"]}, "initial-state_shifts_in_r²SCAN_of_the_cell's_97_O": {"mean_change_from_the_perfect_film_of_the_17_within_4_Å_eV": 0.09, "greatest_eV": {"here": 0.82, "at_the_same_sites_in_the_perfect_film": 0.88}, "number_over_+0.8_eV": {"here": 1, "at_the_same_sites_in_the_perfect_film": 1}}, "mean_seconds_for_one_hole_on_16_vCPUs,_with_the_last_two_starting_from_r²SCAN's_orbitals": {"the start in PBEsol": 225, "r²SCAN": 382, "LAK": 493, "HSE06": 2344}, "run_times": ["r²SCAN ground state, with core levels and field gradients, in VASP, 2 runs (168 to 169 atoms): 607 to 664 s each on 16 vCPUs (AMD EPYC, Intel Xeon).", "single points with a core hole in r²SCAN, then LAK, then HSE06, in VASP, 3 runs (169 atoms): 3,040 to 3,863 s each on 16 vCPUs (AMD EPYC, Intel Xeon).", "LAK ground state, with core levels and field gradients, in VASP (169 atoms): 887 s on 16 vCPUs (AMD EPYC).", "HSE06 ground state, with core levels and field gradients, in VASP (169 atoms): 3,092 s on 16 vCPUs (Intel Xeon)."]}